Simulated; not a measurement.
{"formula": "YBi2NpO8", "space_group": "Cmmm", "property": "relaxed structure and formation energy", "method": {"name": "r²SCAN", "program": "dft", "known_error": "On compounds of Pa to Cm in our tests, with or without rVV10, it missed over 50 measured formation enthalpies by 0.07 to 0.08 eV per atom and 147 volumes by 2.2% on average."}, "notes": ["A learned potential took the relaxation's first steps, and DFT finished it. No distortion of lower symmetry was looked for, except any that an order of spins or orbitals brings, so the crystal may be unstable against one.", "The values with spin–orbit coupling rest on a further run, with no atom moved. All the others leave it out. With Pa to Cm we haven't tested the coupling's effect on the formation energy against measurement, and it can differ much between functionals and between programs.", "The hull is built from a list of measured and predicted phases of these elements, in the same method. Most of those were relaxed by a learned potential and then loosely by DFT, which in a few left the potential's cell as it was.", "In our tests the cohesive energies of 22 transition metals missed by 0.4 eV per atom on average, and a compound carries its elements' errors in proportion.", "In our tests the cohesive energies of Th to Cm missed by up to 1 eV per atom.", "Without spin–orbit coupling, which lowers free atoms of Tl, Pb, Bi and Po, the cohesive energy is too high.", "A label such as O1 counts that element's sites, in the structure's order.", "Our list of phases has no other structure of this formula, so none was compared.", "Neptunium has no stable isotope, so this crystal is radioactive.", "Where empty 5f levels set the gap, that in r²SCAN can be far narrower than a hybrid functional's, and we haven't tested it against measurement."], "caution": "Some of these results are doubtful; see the notes after them.", "structure": {"cell": {"a": 7.352, "b": 7.422, "c": 7}, "sites": [["Y", "2a", 0, 0, 0], ["Bi", "4l", 0, 0.5, 0.2376], ["Np", "2d", 0, 0, 0.5], ["O", "4i", 0, 0.3103, 0], ["O", "4j", 0, 0.2529, 0.5], ["O", "8o", 0.1807, 0, 0.2661]], "relaxed_in": "r²SCAN", "before_relaxation": {"source": "a calculated one from the Alexandria database", "space_group": "Cmmm", "cell": {"a": 7.432, "b": 7.474, "c": 7.035}, "sites": [["Y", "2a", 0, 0, 0], ["Bi", "4l", 0, 0.5, 0.2397], ["Np", "2d", 0, 0, 0.5], ["O", "4i", 0, 0.3077, 0], ["O", "4j", 0, 0.2581, 0.5], ["O", "8o", 0.1797, 0, 0.269]]}}, "values": {"formation_energy_eV_per_atom": -2.322, "energy_above_hull_meV_per_atom": 94, "cohesive_energy_eV_per_atom": 5.3, "band_gap_eV": 0.3, "gap_is_direct": true, "least_direct_gap_eV": 0.3, "density_g_per_cm3": 7.58, "volume_Å3_per_atom": 15.92, "magnetic_order": "none", "formation_energy_with_spin_orbit_eV_per_atom": -2.273, "band_gap_with_spin_orbit_eV": 0.22, "least_direct_gap_with_spin_orbit_eV": 0.25, "dimensions_of_bonding": 3, "is_polar": false, "nearest_neighbours_Å": {"Np–O": 1.88, "Bi–O": 2.18, "Y–O": 2.29}, "neighbours": {"Y": "6 O (4 at 2.29 and 2 at 2.30 Å) [YO₆ octahedron, angles 71 to 109°]", "Bi": "6 O (2 at 2.18, 2 at 2.36 and 2 at 2.60 Å)", "Np": "6 O (2 at 1.88 and 4 at 2.11 Å, the nearest two 180° apart) [NpO₆ octahedron, uneven bonds, angles 78 to 102°]", "O1": "2 Bi at 2.18 Å and 1 Y at 2.30 Å", "O2": "1 Np at 1.88 Å and 2 Bi at 2.60 Å", "O3": "1 Np at 2.11 Å, 1 Y at 2.29 Å and 1 Bi at 2.36 Å"}, "shortest_distances_of_other_pairs_Å": {"Bi–Bi": 3.33, "Y–Np": 3.5}, "lowest_mixture_of_other_formulas": [{"formula": "Bi2NpO6", "space_group": "Pca2_1", "share_of_atoms": 0.656, "formation_energy_eV_per_atom": -2.12, "structure_is_by_analogy": true}, {"formula": "Y6NpO12", "space_group": "R-3", "share_of_atoms": 0.198, "formation_energy_eV_per_atom": -3.783, "structure_is_by_analogy": true}, {"formula": "YBiO4", "space_group": "P2/c", "share_of_atoms": 0.125, "formation_energy_eV_per_atom": -2.207, "structure_is_by_analogy": true}, {"formula": "O2", "space_group": "C2/m", "share_of_atoms": 0.021, "formation_energy_eV_per_atom": -0.028, "structure_is_from": "the Materials Project"}], "energy_above_that_mixture_meV_per_atom": 94}, "notes_on_the_results": {"notes": ["With a gap as narrow as this crystal's, r²SCAN can put the wrong valley lowest, as it does in Ge.", "Through its 6 O, Y shares edges with 2 Np, and corners with 8 Bi. Through its 6 O, Bi shares edges with 2 Bi, and corners with 4 Y and 4 Np. Through its 6 O, Np shares edges with 2 Y, and corners with 8 Bi.", "The formation energy is relative to hcp Y (ferromagnetic in r²SCAN, unlike the real metal; the moments lower that metal by about 40 meV per Y atom), rhombohedral Bi, α-Np and O₂ molecules.", "No lower state came from starting with parallel or opposed spins.", "The band gap is direct, at the zone-boundary point k = (0, 1, 0). Here k is in the reciprocal axes of the conventional cell.", "Spin–orbit coupling changes the gap by at most a third, and on average narrows the direct gaps by under a third of the least one, so the bands are taken not to be inverted by it."]}, "run_times": {"relaxation_and_ground_state": ["The learned potential PET-OMat, first guess at the structure, which DFT may not use (12 atoms): 8 s on 4 vCPUs (Intel Xeon).", "r²SCAN single point, 10 runs (12 atoms): from 12 s (96 k-points, light settings) to 64 s (96 k-points, spin-polarised, light settings) on 4 vCPUs, summing to 3.7 min.", "r²SCAN single point, 11 runs (spin-polarised): from 12 s to 66 s (both of those: 24 atoms, 48 k-points, light settings) on 16 vCPUs, summing to 5.1 min.", "r²SCAN relaxation (12 atoms, 96 k-points, 10 steps): 2.0 min on 4 vCPUs (Intel Xeon).", "r²SCAN single point with band energies (12 atoms, 108 k-points, bands at 111 k-points): 10 s on 16 vCPUs (Intel Xeon).", "r²SCAN single point with band energies (12 atoms, 108 k-points, bands at 15 k-points): 17 s on 4 vCPUs (Intel Xeon).", "r²SCAN+SOC single point with band energies, 2 runs (12 atoms, 72 k-points): 14 s (bands at 11 k-points) and 2.5 min (with a search for the band edges over many further k-points) on 16 vCPUs.", "Together these used 2.5 vCPU-hours."]}}